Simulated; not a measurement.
{"formula": "RhAuAl2", "space_group": "Amm2", "property": "orbital make-up of the electronic states", "method": {"name": "r²SCAN, with Löwdin's projections of the states", "program": "our DFT code", "known_error": "In our tests on 61 crystals, our DFT code and VASP agreed within 0.05 eV on a centre and 1 point on a share nine times in ten, but another choice of orbitals often changes a share by 10 to 60% of itself, and typically moves a centre by 0.1 eV, or by 0.3 for an early metal's d and 0.7 for a metal's p."}, "notes": ["Our DFT code projects the states on free atoms' orbitals, made orthogonal by Löwdin's method, and our own script averages over energy, so counts and shares are approximate.", "A shell's centre is the mean energy of the middle 80% of its filled states, over all its element's atoms, and its marks are the means around their 10% and 90% points. Its count includes its share of the bonds, so a formally empty shell has one too.", "Energies are from the Fermi level, and states are counted down to −12 eV, or −17 for Al 3p. A shell may have gaps between its marks, so its centre is a mean and needn't be a level. Weight in a distant band can pull a mark far out, and the centre too.", "Densities of states are of both spins, and are converged to about 5%, except beside narrow peaks and in dips. Those at the Fermi level are averaged over about 0.1 eV, so beside a steep edge they take in its tail.", "The rest of the states lies in shells that aren't named, such as most elements' outer s, or in no orbital, as between the atoms. Most metals' empty p shells aren't projected on, so their neighbours' counts and shares take in part of that weight.", "These states are calculated without spin–orbit coupling, which would split Au 5d."], "structure": {"cell": {"a": 2.907, "b": 3.048, "c": 13.826}, "sites": [["Rh", "2a", 0, 0, 0], ["Au", "2a", 0, 0, 0.2277], ["Al", "2b", 0.5, 0, 0.3899], ["Al", "2b", 0.5, 0, 0.6059]], "relaxed_in": "r²SCAN", "starting_structure": "a calculated one from the Alexandria database"}, "values": {"filled_shells": {"Rh 4d": {"electrons_per_atom": 8.5, "centre_eV": -3.46, "lower_mark_eV": -5.7, "upper_mark_eV": -1.8}, "Au 5d": {"electrons_per_atom": 9.6, "centre_eV": -5.67, "lower_mark_eV": -7.3, "upper_mark_eV": -3.8}, "Al 3p": {"electrons_per_atom": 2.2, "centre_eV": -4.59, "lower_mark_eV": -8.4, "upper_mark_eV": -1.0}}, "states_at_the_fermi_level_per_eV_per_atom": 0.35, "mean_states_per_eV_per_atom_in_ranges_from_the_fermi_level": {"−1.5 to 0 eV": 0.27, "−0.3 to 0 eV": 0.3, "0 to 0.3 eV": 0.4, "0 to 1.5 eV": 0.32}, "shares_at_the_fermi_level_percent": {"Al 3p": 36, "Rh 4d": 36, "Au 5d": 7, "the rest": 20}, "states_at_the_fermi_level_per_eV_per_atom_of_its_element": {"Rh 4d": 0.51, "Au 5d": 0.092, "Al 3p": 0.25}}, "ground_state": {"method": "r²SCAN", "program": "our DFT code", "energy_above_hull_meV_per_atom": 84, "magnetic_order": "none"}, "notes_on_the_results": {"notes": ["Within 1.5 eV of the Fermi level the density of states, per eV and atom and averaged over about 0.1 eV, is highest (0.41) at +0.15 eV. Within 1.5 eV of the Fermi level it is lowest (0.21) at the upper end of that range."]}, "run_times": {"this_property": ["Our DFT code, r²SCAN single point with density of states (4 atoms, 12×12×12 k-mesh, 11,132-point k-mesh for the density of states): 15 s on 16 vCPUs (AMD EPYC)."]}}